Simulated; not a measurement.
{"formula": "SrCl2", "space_group": "Fm-3m", "property": "relaxed structure and ground state", "method": {"name": "r²SCAN+D4", "program": "dft", "in_general": "The crystal is relaxed with density functional theory in a plane-wave PAW code, using r²SCAN+D4, with spin. That is r²SCAN, a meta-GGA functional, with the D4 correction for dispersion forces. DFT starts from a learned potential's guess (PET-MAD or PET-OMat) where that lies near the starting structure, and from the starting structure too where the guess goes far. A few collinear magnetic orders are tried wherever a moment survives, and the relaxation keeps the starting symmetry unless such an order lowers it. All this is at 0 K, for perfectly ordered crystals, without zero-point energy, spin–orbit coupling or a Hubbard U. D4 adds an attraction between pairs of atoms, whose strength goes by their elements, their numbers of neighbours and their estimated charges, and a term for triples. For many elements the pairs' strength can change abruptly with the number of neighbours, which put steps of up to 40 meV per atom in the energies of their measured crystals as we scaled the cells. Such steps turned up with Be, Na, Mg, K, Ca, Cr, Mn, Fe, Co, Ni, Rb, Sr, Tc, Ru, Pd, In, Sn, Cs, Ba, Eu, Re, Os, Tl and Pb, though seldom with some of them. Smaller ones, of up to about 7 meV per atom, also turned up with some of the other elements, most often Mo and W."}, "notes": ["The dispersion term of r²SCAN+D4 can change abruptly with an atom's number of neighbours. As we scaled measured crystals' cells, this put steps of up to 14 meV per atom in the energies of some with Sr. We didn't check this crystal or its elements' references for such a step. One could make its cell and energy wrong."], "structure": {"cell": {"a": 6.969}, "sites": [["Sr", "4a", 0, 0, 0], ["Cl", "8c", 0.25, 0.25, 0.25]], "relaxed_in": "r²SCAN+D4", "starting_structure": "a measured one from the Crystallography Open Database", "before_relaxation": {"space_group": "Fm-3m", "cell": {"a": 6.971}, "sites": [["Sr", "4a", 0, 0, 0], ["Cl", "8c", 0.25, 0.25, 0.25]]}}, "values": {"volume_Å3_per_atom": 28.2, "density_g_per_cm3": 3.11, "formation_energy_eV_per_atom": -2.91, "band_gap_eV": 5.98, "least_direct_gap_eV": 5.98, "magnetic_order": "none"}, "measured": ["Measured at an unlisted temperature: a = 6.971 Å (Brauer and Müller, Zeitschrift für anorganische und allgemeine Chemie 295, 218, 1958; COD 1541509). The relaxed volume is 0.1% smaller."], "notes_on_the_results": {"notes": ["Relaxed SrCl₂: space group Fm-3m, 3 atoms in the primitive cell, 28.20 Å³ per atom, 3.11 g/cm³", "Neighbours: Sr has 8 Cl at 3.02 Å [SrCl₈ cube]. Cl has 4 Sr at 3.02 Å.", "Formation energy: −2.910 eV per atom, from fcc Sr (space group Fm-3m, ferromagnetic in r²SCAN+D4, unlike the real metal; the moments lower it by about 8 meV per atom) and Cl₂ molecules.", "Magnetism: no moments survive from a start with parallel spins.", "Band gap (r²SCAN+D4): 5.98 eV, direct, at X. The conduction bands are as low at Γ, to within 0.01 eV."]}, "run_times": {"this_calculation": ["r²SCAN+D4 single point, 2 runs (3 atoms): 4 s (432 k-points) and 5 s (5×5×5 k-mesh, spin-polarised) on 4 vCPUs (Intel Xeon).", "r²SCAN+D4 relaxation (3 atoms, 5×5×5 k-mesh, 3 steps): 7 s on 4 vCPUs (Intel Xeon).", "r²SCAN+D4 single point with band energies, 2 runs (3 atoms, 5×5×5 k-mesh): 3 s (bands at 18 k-points) and 5 s (bands at 47 k-points) on 4 vCPUs (Intel Xeon).", "Together these used 96 vCPU-seconds."]}}